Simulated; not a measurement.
{"formula": "Sr2TiO4", "space_group": "I4/mmm", "property": "the band gap in LAK, TASK, mTASK or HLE17, semilocal stand-ins for a hybrid", "method": {"name": "a meta-GGA made for gaps, starting from the crystal as relaxed in r²SCAN", "program": "VASP 6.6.1", "settings": {"functional": "mTASK"}, "run_in": "mTASK", "in_general": "Each meta-GGA is self-consistent on the ground state's structure and magnetic order, without spin–orbit coupling. In our tests against measured gaps, mean errors for s–p semiconductors and wide-gap insulators were: TASK +0.1 and −0.5 eV, mTASK +0.4 and +0.5, LAK −0.2 and −2.4, HLE17 −0.3 and −1.7, and r²SCAN −0.6 and −2.5. All were low for oxides with empty d shells, and TASK averaged −0.7 in oxides and fluorides. VASP gives the levels, and our own scripts find the band edges. Any check in GPAW calls Libxc through a wrapper of our own for LAK and HLE17, and makes some of its PAW files afresh."}, "structure": {"cell": {"a": 3.889, "c": 12.586}, "sites": [["Sr", "4e", 0, 0, 0.3547], ["Ti", "2a", 0, 0, 0], ["O", "4c", 0, 0.5, 0], ["O", "4e", 0, 0, 0.1578]], "relaxed_in": "r²SCAN", "starting_structure": "a measured one from the Crystallography Open Database"}, "values": {"band_gap_in_mTASK_in_eV": 3.06, "excess_of_the_least_direct_gap_over_the_band_gap_in_mTASK_in_eV": 0.12}, "notes_on_the_results": {"notes": ["Band gap in mTASK, by VASP, on the structure that r²SCAN gave: 3.06 eV, indirect, from the zone-boundary point k = (0.5, 0.5, 0) to Γ. The least direct gap is 3.18 eV, at Γ. Here k is in the reciprocal axes of the conventional cell.", "Band gap in r²SCAN itself, by our DFT code in the ground state: 2.43 eV, indirect, from the zone-boundary point k = (0.5, 0.5, 0) to Γ."]}, "run_times": {"this_calculation": ["VASP, mTASK ground state and band-edge search (7 atoms, 100 k-points): 66 s on 16 vCPUs (AMD EPYC)."]}}